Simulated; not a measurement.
{"formula": "TiV2Ru", "space_group": "Immm", "property": "vacancy", "of": {"defect": "Ti vacancy", "charge": 0}, "method": {"name": "r²SCAN supercell, relaxed in a fixed cell", "program": "dft", "known_error": "In 25 pure metals the vacancy's energy was 0.3 eV from the measured one on average and up to 1.1 eV off; no alloy or metallic compound was checked, and of magnetic compounds only two oxides, whose O vacancies were 0.3 and 0.9 eV too high."}, "notes": ["It is in a supercell of 64 atoms that repeats every 10.2 Å.", "In the compound the chemical potential of Ti is at most its element's, and wherever it is lower, the vacancy costs less by as much."], "values": {"formation_energy_with_its_atom_put_in_its_element_eV": 3.98, "the_same_with_no_atom_moved_eV": 4.09, "element_as": "ω-Ti (space group P6/mmm, lower in r²SCAN than its usual form)", "change_of_net_moment_muB": 0.0}, "structure": {"cell": {"a": 3.01, "b": 4.148, "c": 8.911}, "sites": [["Ti", "2a", 0, 0, 0], ["V", "4j", 0.5, 0, 0.2582], ["Ru", "2c", 0.5, 0.5, 0]], "relaxed_in": "r²SCAN", "starting_structure": "a calculated one from the Alexandria database"}, "ground_state": {"method": "r²SCAN", "program": "dft", "energy_above_hull_meV_per_atom": 17, "magnetic_order": "none"}, "notes_on_the_results": {"notes": ["Relaxing moves the nearest atoms: 4 Ru by 0.02 Å inwards; 8 V by 0.03 Å inwards; 2 Ti by 0.04 Å inwards.", "A learned potential (PET-OMat) gave DFT its first guess. It also pushed the atoms around this vacancy to look for other minima, and the lowest that it reached in that way led DFT to a higher form. Also relaxed: the same site from a pushed guess, 0.40 eV higher (its largest move is Ru's 2.44 Å and its shortest new contact is Ru–Ru at 2.55 Å). That comparison is only on the relaxation's coarser k-points."]}, "run_times": {"this_property": ["The learned potential PET-OMat, relaxations of a supercell with a vacancy (63 atoms, 1 defect position): 24 s on 16 vCPUs (AMD EPYC).", "r²SCAN relaxation in a fixed cell, 3 runs (3×3×3 k-mesh): from 30 s (64 atoms, 5 steps) to 2.3 min (63 atoms, 4 steps) on 16 vCPUs (Intel Xeon), summing to 3.4 min.", "r²SCAN single point, 7 runs: from 30 s (63 atoms, 3×3×3 k-mesh) to 4.8 min (63 atoms, 3×3×3 k-mesh, spin-polarised) on 16 vCPUs, summing to 16 min.", "r²SCAN single point (4 atoms, 432 k-points): 9 s on 4 vCPUs (Intel Xeon).", "Together these used 5.3 vCPU-hours.", "Its runs, timed or not, include those on the perfect crystal, but not any shared ones behind its element's energy."]}}